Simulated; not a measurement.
{"formula": "Rb3BrF2", "space_group": "Immm", "property": "band gap", "method": {"name": "HSE06, without phonons or spin–orbit coupling, but for the values that name the coupling", "program": "dft"}, "structure": {"cell": {"a": 4.427, "b": 5.507, "c": 14.106}, "sites": [["Rb", "2a", 0, 0, 0], ["Rb", "4j", 0.5, 0, 0.3007], ["Br", "2c", 0.5, 0.5, 0], ["F", "4i", 0, 0, 0.1898]], "relaxed_in": "r²SCAN+rVV10", "starting_structure": "a calculated one from the Alexandria database"}, "values": {"band_gap_eV": 5.8, "gap_type": "direct", "valence_top_at": "Γ", "conduction_bottom_at": "Γ", "least_direct_gap_eV": 5.8, "band_gap_with_spin_orbit_eV": 5.71}, "ground_state": {"method": "r²SCAN+rVV10", "program": "dft", "energy_above_hull_meV_per_atom": 27, "band_gap_eV": 5.05, "magnetic_order": "none"}, "notes_on_the_results": {"notes": ["The gap with spin–orbit coupling is HSE06's, less the 0.09 eV that the coupling takes from the gap in r²SCAN on this structure."], "on_the_method": {"known_error": "In our tests on ten ionic halides to which it gave 4 to 6 eV, HSE06 was 1.1 to 2.6 eV narrower than the measured band gap."}}, "run_times": {"this_property": ["HSE06 single point with band energies (6 atoms, 48 k-points, bands at 3 k-points): 9 s on 16 vCPUs (Intel Xeon).", "r²SCAN single point, 2 runs (6 atoms): 7 s (240 k-points) and 12 s (48 k-points) on 4 vCPUs (Intel Xeon).", "r²SCAN single point with band energies, 2 runs (6 atoms, 48 k-points): 7 s (bands at 4 k-points) and 10 s (bands at 78 k-points) on 4 vCPUs (Intel Xeon).", "r²SCAN+SOC single point with band energies (6 atoms, 48 k-points, with a search for the band edges over many further k-points): 7 s on 16 vCPUs (Intel Xeon).", "Together these used 6.7 vCPU-minutes.", "Of these, the runs added for a study of the band edges with spin–orbit coupling (methods run: r²SCAN, r²SCAN+SOC) used 4.3 vCPU-minutes.", "A calculation may also rest on runs that weren't added for it."]}}